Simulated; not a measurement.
{"formula": "Ti2Ni2Zn3", "space_group": "R-3m", "property": "electric field gradients and quadrupole couplings", "method": {"name": "r²SCAN", "program": "our DFT code", "known_error": "In our tests on 74 crystals, 83 quadrupole couplings of various elements lay typically 10% from the measured ones, and within 25% four times in five, though small ones can be far off."}, "notes": ["The gradients are for atoms at rest. Vzz is the tensor's principal value of largest size. A coupling is the size of eQVzz/h, for the isotope's tabulated quadrupole moment Q (Stone, IAEA, INDC(NDS)-0833, 2021). A site's number counts its element's sites in the structure's order.", "The gradient at Ni is less sure than the known error says. In our repeats of gradients over 0.3 × 10²¹ V/m² that passed our other checks, our DFT code's and VASP's sizes differed by over a quarter at 17 of 48 sites of Ni and 12 of 44 of Ir, against 4% of all others."], "caution": "Some of these results are doubtful; see the notes after them.", "structure": {"cell": {"a": 4.227, "c": 18.669}, "sites": [["Ti", "6c", 0, 0, 0.3951], ["Ni", "6c", 0, 0, 0.2632], ["Zn", "3a", 0, 0, 0], ["Zn", "6c", 0, 0, 0.1357]], "relaxed_in": "r²SCAN", "starting_structure": "a calculated one from the Alexandria database"}, "values": {"sites": {"Ti": {"Vzz_1e21_V_per_m2": 4.61, "asymmetry": 0.0, "isotope": "49Ti", "quadrupole_coupling_size_MHz": 27.6, "highest_NQR_line_MHz": 5.9}, "Ni": {"Vzz_1e21_V_per_m2": 0.08, "asymmetry": 0.0, "isotope": "61Ni", "quadrupole_coupling_size_MHz": 0.306, "highest_NQR_line_MHz": 0.153}, "Zn1": {"Vzz_1e21_V_per_m2": 0.77, "asymmetry": 0.0, "Vzz_axis": "along c (towards a neighbouring Zn)", "isotope": "67Zn", "quadrupole_coupling_size_MHz": 2.26, "highest_NQR_line_MHz": 0.679}, "Zn2": {"Vzz_1e21_V_per_m2": -2.27, "asymmetry": 0.0, "Vzz_axis": "along c (along its bonds to Ni and Zn)", "isotope": "67Zn", "quadrupole_coupling_size_MHz": 6.69, "highest_NQR_line_MHz": 2.01}}}, "ground_state": {"method": "r²SCAN", "program": "our DFT code", "energy_above_hull_meV_per_atom": 54, "magnetic_order": "none"}, "notes_on_the_results": {"notes": ["At Ti and Ni, a coarser mesh of k-points may change the gradient by up to a quarter, or by 0.04 × 10²¹ V/m² where it is small."]}, "run_times": {"this_property": ["Our DFT code, r²SCAN single point with electric field gradients (7 atoms, 5,324 k-points): 20 s on 16 vCPUs (AMD EPYC).", "Our DFT code, r²SCAN single point with electric field gradients (7 atoms, 2,048 k-points): 34 s on 4 vCPUs (AMD EPYC).", "Together these used 7.6 vCPU-minutes."]}}